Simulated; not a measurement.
{"fragment": "Al(acac)(CH3)2", "formula": "AlC7H13O2", "abbreviations": {"acac": "acetylacetonate, C5H7O2"}, "face": "Ni₂Al₃(10-11)", "about": "Part of a network of reactions for the thermal atomic layer deposition of Ni2Al3 on itself. The slab was cut from the crystal at rev-vdW-DF2's lattice (a = 4.023, c = 4.895 Å), and is 8.5 Å thick, with its lowest 56% of atoms held and Al outermost. In rev-vdW-DF2 it had the lowest surface energy of 27 endings of 9 low-index faces that aren't polar, each in its smallest cell, at chemical potentials midway between those of the film's equilibria with its two neighbouring solids. In rev-vdW-DF2's tests of this slab with Cl, CO and an adatom, a finer k-mesh than the energies' moved an energy of adsorption by up to 0.01 eV (0.9%), a wider cell (where the site was the same) by 0.01 eV (0.9%), and more held layers by 0.04 eV (2.9%), where the percentages are of those energies' mean size.", "method": "Plane-wave PAW DFT. rev-vdW-DF2 made the structures and vibrations, from starts that learned potentials proposed, and r²SCAN+rVV10, optB88-vdW and RPBE are single points on those structures. optB88-vdW is close kin to rev-vdW-DF2, so their agreement shows little, and RPBE has no dispersion, so it binds large fragments too weakly. A star marks what is adsorbed. Each fragment is alone in its cell on a clean face, where a film that grows is crowded and rough. Energies are electronic, with no zero-point energy unless they say so. The slab is Al96Ni48, with its lowest 80 atoms held, in a cell of 1.93 nm² by 27.5 Å, with a dipole correction. Its k-mesh is 2×2 shifted for structures and 3×3 for energies, which are extrapolated from a Gaussian smearing of 0.2 eV. Each energy had a search for lower electronic states. rev-vdW-DF2's also tested for a magnet, and the other methods have spin only where it found one. Free molecules and solids were relaxed in rev-vdW-DF2 too, in cells and meshes of their own, and each method has one cutoff for them and the slab. Atoms count as bonded within 1.22 times the sum of their covalent radii plus 0.1 Å, and hollows of different stacking aren't told apart. Wavenumbers are with the slab held still, so by the reduced mass the stretch of a bond to one of its atoms is too low, by up to about half where that atom is much the lighter.", "search": "The learned potential PET-MAD relaxed 112 starts, which were made by docking it at random sites. It then tried 96 changes to the lowest. Another learned potential relaxed 144 more starts. DFT relaxed 4 of the proposed structures.", "known_errors": ["Against 9 binding energies of H, O and small molecules on Ru, Rh and Ir, derived from measurements, the mean absolute error was 0.33 eV (29% of the mean size) in rev-vdW-DF2, 0.49 (43%) in r²SCAN+rVV10, 0.33 (29%) in optB88-vdW and 0.29 (25%) in RPBE. In rev-vdW-DF2, all of them were too strong. RPBE's error is mostly that of NH₃ and two alkanes, which it binds too weakly or not at all. In rev-vdW-DF2, 7 differences between them of over 0.2 eV (0.61 on average) were 25% off, and 100% had the right sign. So rev-vdW-DF2 missed our pass mark (0.2 eV and 25%, with differences under 50% off and 85% right in sign). Trends between faces are barely tested. No measured case had a halogen, a precursor or a large ligand, or was on Mo or a compound.", "In all 26 whole reactions that were checked against tabulated enthalpies (of metal halides, carbonyls and RuO₄), all four methods put the way from the gaseous precursor to the film too far uphill, by a mean 1.6 to 1.9 eV a molecule (47% to 57% of the mean size). Their spread doesn't show this error, and how it's shared among the steps is unknown.", "A random 75 early fragments were searched again, about three times as hard and from another seed. In rev-vdW-DF2 that found a state over 0.1 eV lower (3% of a mean formation energy) in 6 of them, by at most 0.8 eV. The larger ones among them had had about 50 to 65 starts on PET-MAD, where later ones have 112."], "first_starts_that_became_something_else_on_PET-MAD": {"Al(acac)(CH3)* + CH3*": 27, "Al(cyclo[C(CH3)(O)CH(C(CH3)(O))CH2])(CH3)* + H*": 1, "AlO(CH3CCHC(CH3)O)(CH3)* + CH3*": 1}, "adsorption_energy_eV": {"reaction": "Al(acac)(CH3)2(g) → Al(acac)(CH3)2*", "rev-vdW-DF2": -2.73, "r²SCAN+rVV10": -2.95, "optB88-vdW": -2.87, "RPBE": -0.87, "range": "2.08 eV, 88% of their mean size (0.22 eV without RPBE)", "signs": "agree"}, "formation_energy_eV": {"reaction": "Al(solid) + 7 CH4(g) + 2 H2O(g) → Al(acac)(CH3)2* + 9.5 H2(g)", "rev-vdW-DF2": 1.95, "r²SCAN+rVV10": 2.42, "optB88-vdW": 1.44, "RPBE": 4.93, "range": "3.49 eV, 130% of their mean size (0.98 eV without RPBE)", "signs": "agree"}, "desorption": {"about": "Whole, by detailed balance with an ideal gas, assuming that every collision sticks with no barrier, on 15 sites a nm². It may react sooner. The adsorbate's atoms vibrate harmonically on a rigid slab, with imaginary modes and those under 50 cm⁻¹ raised to that, which understates the entropy of what is loosely bound.", "°C": [200, 300, 400], "rev-vdW-DF2_zero_point_change_on_adsorbing_eV": -0.01, "free_energy_of_adsorption_at_10_Pa_eV": {"rev-vdW-DF2": [-1.14, -0.8, -0.47], "r²SCAN+rVV10": [-1.36, -1.03, -0.7], "optB88-vdW": [-1.28, -0.94, -0.61]}, "log10_rate_constant_per_s": {"rev-vdW-DF2": [-8.3, -3.3, 0.2], "r²SCAN+rVV10": [-10.7, -5.3, -1.5], "optB88-vdW": [-9.8, -4.5, -0.9], "range": [2.4, 2.0, 1.7]}, "unbound_at_this_structure_or_too_weakly_bound_for_a_rate_in": ["RPBE"]}, "in_rev-vdW-DF2": {"bonded": "C to 1 Al; O to 1 Al (×2)", "bonds_to_the_slab_Å": {"C14–Al(s)": [2.13], "O15–Al(s)": [1.88], "O23–Al(s)": [1.93]}, "own_bonds_Å": {"Al1–C2": 1.97, "Al1–C6": 1.97, "C10–C14": 1.52, "Al1–O15": 1.87, "C14–O15": 1.49, "C14–C16": 1.46, "C16–C18": 1.38, "C18–C19": 1.5, "Al1–O23": 1.9, "C18–O23": 1.43}, "bader_charge_e": -1.79, "bader_charges_e": {"Al1": 2.38, "C2": -0.7, "C6": -0.7, "C10": 0.03, "C14": -0.09, "O15": -1.41, "C16": -0.1, "C18": 0.24, "C19": 0.04, "O23": -1.41}, "work_function_eV": {"clean": 3.88, "with_it": 3.73}, "largest_move_of_a_slab_atom_Å": 0.31, "wavenumbers_cm-1": "46 73 82 104 125 133 151 155 181 183 196 205 221 236 241 248 275 305 367 371 416 466 517 537 563 575 590 608 661 669 698 707 735 813 833 919 990 1004 1008 1041 1134 1175 1179 1195 1267 1347 1351 1370 1397 1405 1409 1410 1413 1429 1443 1524 2878 2912 2913 2920 2947 2959 2968 2976 2977 2994 3008 3012 3062", "poses_and_their_eV_above_it_on_the_structures_mesh": [["C to 1 Al; O to 1 Al (×2)", 0.0], ["O to 1 Al (×2); C to 1 Al", 0.0], ["C to 1 Al (×2); O to 1 Al (×2)", 0.13]], "structure_Å": "Al1 0.00 0.00 3.08; C2 0.32 -1.94 3.04; H3 -0.45 -2.50 2.46; H4 0.25 -2.32 4.07; H5 1.30 -2.26 2.65; C6 -0.15 0.72 4.91; H7 -0.37 1.80 5.01; H8 -0.93 0.17 5.46; H9 0.80 0.54 5.45; C10 1.68 3.21 2.98; H11 1.67 2.76 4.00; H12 1.44 4.28 3.07; H13 2.70 3.12 2.59; C14 0.69 2.51 2.06; O15 1.05 1.07 1.96; C16 -0.72 2.70 2.41; H17 -0.97 3.70 2.79; C18 -1.78 1.82 2.31; C19 -3.07 2.04 3.03; H20 -2.99 1.64 4.05; H21 -3.90 1.52 2.53; H22 -3.31 3.11 3.10; O23 -1.51 0.45 2.03; Al(s) 0.73 3.37 0.11; Al(s) 1.38 0.58 0.17; Al(s) -1.62 0.14 0.12"}, "run_times": ["a search for a fragment's poses with the learned potential PET-MAD (167 atoms): 1,725 s on 16 vCPUs (AMD EPYC).", "relaxations with a learned potential, and not DFT (167 atoms): 46 s on one shared H100.", "rev-vdW-DF2 relaxation of a slab, 5 runs (144 to 167 atoms): 128 to 1,104 s each on 16 vCPUs (AMD EPYC, Intel Xeon).", "rev-vdW-DF2 single point on a slab, with a search for lower electronic states, 2 runs (144 atoms): 99 to 707 s each on 16 vCPUs (AMD EPYC, Intel Xeon).", "r²SCAN+rVV10 single point on a slab, with a search for lower electronic states, 2 runs (144 to 167 atoms): 380 to 423 s each on 16 vCPUs (Intel Xeon).", "optB88-vdW single point on a slab, with a search for lower electronic states, 2 runs (144 to 167 atoms): 102 to 138 s each on 16 vCPUs (AMD EPYC).", "RPBE single point on a slab, with a search for lower electronic states, 2 runs (144 to 167 atoms): 76 to 402 s each on 16 vCPUs (AMD EPYC, Intel Xeon).", "a run of the DFT code that needed more memory (167 atoms): 577 s on 16 vCPUs (Intel Xeon).", "rev-vdW-DF2 single point on a slab, with a search for lower electronic states (167 atoms): 266 s on 32 vCPUs (AMD EPYC).", "rev-vdW-DF2 force constants of an adsorbate by finite differences in the DFT code, 4 runs (167 atoms): 1,167 to 2,237 s each on 16 vCPUs (AMD EPYC, Intel Xeon)."]}